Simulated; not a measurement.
{"formula": "Na3MnF7", "space_group": "Cm", "property": "orbital make-up of the electronic states", "method": {"name": "r²SCAN+U (U = 1.7 eV on Mn), with Löwdin's projections of the states", "program": "our DFT code", "known_error": "In our tests on eleven compounds of Cr to Ni, VASP's U, which acts on other orbitals than our DFT code's, gave the d states 1 to 9 points more of the valence edge, in one made the lowest empty state another band's, and moved the d states' centre up by up to 0.4 eV and the anion's p down by up to 0.6 in the five where those were compared, while another choice of orbitals often changes a share by 10 to 60% of itself."}, "notes": ["Our DFT code projects the states on free atoms' orbitals, made orthogonal by Löwdin's method, and our own script averages over energy, so counts and shares are approximate.", "A shell's centre is the mean energy of the middle 80% of its filled states, over all its element's atoms, and its marks are the means around their 10% and 90% points. Its count includes its share of the bonds, so a formally empty shell has one too.", "What a shell has below the lowest energy that is counted, as in the 2s bands of N, O and F, is left out, so its count can be short.", "Energies are from the valence-band top, and states are counted down to −12 eV. A shell may have gaps between its marks, so its centre is a mean and needn't be a level. Weight in a distant band can pull a mark far out, and the centre too.", "The U lowers the filled states of the shell that it acts on and raises the empty ones, so these figures depend on its size.", "The shares of the highest filled and the lowest empty state are means over any states that are degenerate with them. Those within 0.3 eV can differ, since a flatter band nearby can outweigh that state.", "The rest of the states lies in shells that aren't named, such as most elements' outer s, or in no orbital, as between the atoms. Most metals' empty p shells aren't projected on, so their neighbours' counts and shares take in part of that weight.", "The remaining notes are on the crystal's structure and ground state.", "In our tests on five chlorides and bromides, the gap in r²SCAN with a U was up to 1.5 eV too narrow. We have tested no fluoride, whose gap may be several eV too narrow.", "r²SCAN+U can choose the wrong magnetic order, or give one to a crystal that really has none."], "caution": "The crystal's structure or ground state is in some doubt; see the notes after the results.", "values": {"filled_shells": {"Mn 3d": {"electrons_per_atom": 4.6, "centre_eV": -4.99, "lower_mark_eV": -6.3, "upper_mark_eV": -2.1}, "F 2p": {"electrons_per_atom": 5.6, "centre_eV": -3.16, "lower_mark_eV": -5.3, "upper_mark_eV": -0.7}}, "shares_within_0.3_eV_of_the_valence_band_top_percent": {"F 2p": 98, "the rest": 1}, "shares_within_0.3_eV_of_the_conduction_band_bottom_percent": {"Mn 3d": 59, "F 2p": 37, "the rest": 4}, "shares_of_the_highest_filled_state_percent": {"F 2p": 99, "the rest": 1}, "shares_of_the_lowest_empty_state_percent": {"Mn 3d": 60, "F 2p": 35, "the rest": 5}, "other_spins_edge_below_the_valence_band_top_eV": 0.01, "other_spins_edge_above_the_conduction_band_bottom_eV": 0.86, "top_and_bottom_have_opposite_spins": true}, "structure": {"cell": {"a": 7.544, "b": 7.414, "c": 5.68, "beta": 116.5}, "sites": [["Na", "2a", 0, 0, 0], ["Na", "4b", 0.0119, 0.2694, 0.536], ["Mn", "2a", 0.4996, 0, 0.0278], ["F", "2a", 0.3502, 0, 0.2076], ["F", "2a", 0.6567, 0, 0.859], ["F", "2a", 0.9824, 0, 0.6169], ["F", "4b", 0.1437, 0.3183, 0.2432], ["F", "4b", 0.3539, 0.1754, 0.8045]], "relaxed_in": "r²SCAN+U (U = 1.7 eV on Mn)", "starting_structure": "a calculated one from the Alexandria database"}, "ground_state": {"method": "r²SCAN+U", "program": "our DFT code", "energy_above_hull_meV_per_atom": 65, "magnetic_order": "ferromagnetic", "kind_of_order_is_decided_in_this_method": false}, "notes_on_the_results": {"notes": ["The remaining notes are on the crystal's structure and ground state.", "An estimate puts this formula's other structure higher. It rests on a stored DFT result in our DFT code's r²SCAN+U+rVV10, shifted by a fit to the scale of our DFT code's r²SCAN+U. Only the shift depends on a structure that a learned potential relaxed.", "The magnetic order is undecided, since the lowest states are too close to rank with confidence.", "The gap depends on the order: in r²SCAN+U and on the same k-points, another state, with opposed spins and no net moment, has a gap that is 0.11 eV wider."]}, "run_times": {"this_property": ["Our DFT code, r²SCAN+U single point with density of states (11 atoms, 5×5×5 k-mesh, 11×11×11 k-mesh for the density of states, spin-polarised): 62 s on 16 vCPUs (Intel Xeon)."]}}